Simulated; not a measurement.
{"formula": "AuIr2S4", "space_group": "Fd-3m", "property": "band gap", "method": {"name": "HSE06, without phonons or spin–orbit coupling", "program": "dft", "known_error": "In our tests HSE06 closed several narrow gaps, of up to 0.3 eV, and an optical one of 0.75 eV. A zero can also be false where the real crystal has a lower symmetry."}, "notes": ["The calculation keeps the crystal's symmetry, so it could miss a gap that needs orbitals or charges to order, or atoms to pair."], "structure": {"origin_choice": 2, "cell": {"a": 10.07}, "sites": [["Au", "8a", 0.125, 0.125, 0.125], ["Ir", "16d", 0.5, 0.5, 0.5], ["S", "32e", 0.2653, 0.2653, 0.2653]], "relaxed_in": "r²SCAN", "starting_structure": "a guess, made by putting other elements into another crystal's structure, and relaxing or resizing it with learned potentials"}, "values": {"band_gap_eV": 0.0, "band_gap_with_spin_orbit_eV": null}, "ground_state": {"method": "r²SCAN", "program": "dft", "energy_above_hull_meV_per_atom": 87, "band_gap_eV": 0.0, "band_gap_with_spin_orbit_eV": 0.0, "magnetic_order": "none"}, "notes_on_the_results": {"notes": ["HSE06 with spin–orbit coupling wasn't run, since so plain a metal would have no gap with it either."]}, "run_times": {"this_property": ["HSE06 single point with band energies (14 atoms, 4×4×4 k-mesh, bands at 4 k-points): 29 s on 16 vCPUs (AMD EPYC).", "HSE06 single point (14 atoms, 4×4×4 k-mesh): 19 s on 16 vCPUs (AMD EPYC).", "Together these used 13 vCPU-minutes."]}}